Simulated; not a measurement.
{"material": "Au₃In₂ with Co on 2 of 12 Au sites and Al on 3 of 8 In sites", "family": "alloyed compounds of solder joints and wire bonds", "design": {"compound": "Au3In2", "pad_additive": "Co", "pad_percent": 20, "solder_additive": "Al", "solder_percent": 40}, "method": "r²SCAN with PAW at 550 eV and 0.25 eV of Methfessel–Paxton smearing, on a k-mesh that stands for a block about 54 Å wide (80 Å for cells of up to eight atoms). The cell and atoms are relaxed within their starting symmetry, from a measured structure or a listed one that a learned potential may have relaxed. Additives sit where the learned potential PET-MAD, by relaxing candidates, finds them lowest. The elements and rivals were relaxed beforehand in the same way. Where a crystal has no moments and its bands overlap by under 0.4 eV, its gap is given too, in r²SCAN and HSE06, without spin–orbit coupling.", "check_against_measurements": {"summary": "For plain compounds the change of volume passed its check against diffraction, where differences between two missed by 1.6 percentage points (root mean square, 106 crystals), or 2.1 for those of Fe and Co (19). So did an additive's effect on it in alloys without Fe or Co, missing by 0.8 in 10 series. The heat was compared with calorimetry on 52 crystals, and on 11 additions, whose effects it missed by 3.7 kJ for each mole of atoms, against a bar of 2.5, and the energy above rivals is unchecked.", "properties": {"change of volume": {"bar": "missed, with an error in an additive's effect of 1.01 percentage points in alloys with Fe or Co, the only ones that missed, against a bar of 1 and 1.7 for predicting no change", "least_change_taken_as_resolved": "2.2 percentage points"}, "heat of reaction": {"bar": "missed, with an error in a change of 11 kJ for each mole of atoms, against a bar of 8 and 27 for predicting no change", "least_change_taken_as_resolved": "11.1 kJ/mol of atoms"}}}, "no_result": "The electrons did not reach self-consistency.", "run_times": ["search of arrangements with the learned potential PET-MAD (20 atoms): 98 s on 16 vCPUs (AMD EPYC).", "a step, with no result: 2,324 s on 16 vCPUs (AMD EPYC)."]}